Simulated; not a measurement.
{"formula": "Ti2FeSb", "space_group": "P2_1/m", "property": "Mössbauer parameters", "of": {"nucleus": "121Sb"}, "method": {"name": "r²SCAN", "program": "dft", "known_error": "In our tests its isomer shifts missed 16 measured ones by 0.5 mm/s on average, and its quadrupole couplings missed 83 measured ones of various elements, three of them Sb's, by 10% in the median."}, "notes": ["The parameters are for atoms at rest. Velocities are for the γ ray of 37.13 keV. The coupling is eQVzz, for the ground level's tabulated quadrupole moment Q of −543 mb (Stone, IAEA, INDC(NDS)-0833, 2021).", "The hyperfine field rests on the calculated magnetic order, leaves out its orbital and dipolar parts, and isn't given as a value. At Sb in Pd₂MnSb it was 15% too large (Phys. Rev. C 13, OSTI 7362589).", "The isomer shift is against InSb, from the density at the nucleus by a straight line that is fitted to the measured shifts of 16 sites. In our tests that line put InSb itself at +0.47 mm/s, and not at zero. How well it ranks similar crystals hasn't been tested.", "Spin–orbit coupling is left out, which can move the gradients at and beside Sb. In our tests it moved some heavy elements' by next to nothing, and Bi's in Bi₂Se₃ by over half.", "The gradients are those of the magnetic state, whose order, uneven filling of the orbitals or slight distortion can give a site a gradient or an asymmetry that the structure's symmetry forbids.", "The remaining notes are on the crystal's structure and ground state.", "r²SCAN puts the magnetic metals Cr, Fe and Co too low in energy beside many of their compounds, so one that has been made can seem unstable, most of all where that element is among its competing phases.", "r²SCAN can give a metal moments that are too large, or that the real one lacks, and can choose the wrong order."], "caution": "The crystal's structure or ground state is in some doubt; see the notes after the results.", "values": {"sites": {"Sb": {"isomer_shift_mm_per_s": 2.39, "quadrupole_coupling_mm_per_s": -4.13, "Vzz_1e21_V_per_m2": 9.43, "asymmetry": 0.15, "Vzz_axis": "towards a neighbouring Fe", "contact_hyperfine_field_T": null}}}, "structure": {"cell": {"a": 5.563, "b": 4.338, "c": 6.477, "beta": 122.09}, "sites": [["Ti", "2e", 0.2137, 0.25, 0.3777], ["Ti", "2e", 0.7467, 0.25, 0.9002], ["Fe", "2e", 0.1349, 0.25, 0.8261], ["Sb", "2e", 0.6606, 0.25, 0.3011]], "relaxed_in": "r²SCAN", "starting_structure": "a guess, made by putting other elements into a structure that a learned potential had relaxed, and scaling its cell"}, "ground_state": {"method": "r²SCAN", "program": "dft", "energy_above_hull_meV_per_atom": 137, "magnetic_order": "antiferromagnetic"}, "notes_on_the_results": {"notes": ["At Sb the calculation gives a contact hyperfine field of size 4.1 T.", "By Löwdin's projections, Sb's valence shell holds 1.55 s and 3.95 p electrons, of which the p orbital along the axis of Vzz holds 1.29 electrons, and the two across it 1.33 each on average. These counts move charge from anions to cations, so they compare only between sites with like neighbours, and to about 0.03 electron. In our tests an imbalance of under 0.2 electron followed the gradient poorly. In a few test crystals an s electron was worth about −19 mm/s of shift, and a p electron +1.", "The remaining notes are on the crystal's structure and ground state.", "The crystal's relaxation moved far from the starting structure.", "In its magnetic order, a distortion strains the crystal by up to 0.3% and shifts atoms by up to 0.03 Å, which is averaged out in the structure that is given."]}, "run_times": {"this_property": ["r²SCAN single point with electric field gradients, 2 runs (16 atoms, spin-polarised): 87 s (378 k-points) and 2.9 min (768 k-points) on 16 vCPUs (AMD EPYC).", "r²SCAN single point (16 atoms, 378 k-points, spin-polarised): 2.2 min on 16 vCPUs (AMD EPYC).", "Together these used 1.7 vCPU-hours."]}}